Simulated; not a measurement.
{"formula": "NiFe2(PO4)2", "space_group": "P2_1", "property": "altermagnetism and spin splitting", "method": {"name": "r²SCAN+U (U = 2.4 eV on Ni and 2.5 eV on Fe)", "program": "dft", "known_error": "Its classing of a given order agreed with a second analysis for all 137 antiferromagnets in our tests, and r²SCAN overstated the largest splitting by 40% in the one metal that we set against photoemission (Yang et al., arXiv:2405.12575)."}, "notes": ["These values belong to the calculated collinear order, which may well not be the real one, and another order would have others.", "The remaining notes are on the crystal's structure and ground state.", "In our tests on oxides, the gap in r²SCAN with a U missed measured ones by 0.5 eV on average, and was about as often too wide as too narrow.", "r²SCAN+U can choose the wrong magnetic order, or give one to a crystal that really has none."], "caution": "The crystal's structure or ground state is in some doubt; see the notes after the results.", "structure": {"cell": {"a": 5.957, "b": 4.794, "c": 10.302, "beta": 91.1}, "sites": [["Ni", "2a", 0.2413, 0, 0.0258], ["Fe", "2a", 0.2364, 0.5227, 0.5301], ["Fe", "2a", 0.4958, 0.0068, 0.7542], ["P", "2a", 0.2495, 0.437, 0.8534], ["P", "2a", 0.2611, 0.074, 0.3445], ["O", "2a", 0.0536, 0.3186, 0.9308], ["O", "2a", 0.0676, 0.1867, 0.4259], ["O", "2a", 0.2504, 0.3258, 0.7134], ["O", "2a", 0.257, 0.1873, 0.2047], ["O", "2a", 0.2669, 0.7562, 0.8574], ["O", "2a", 0.2781, 0.7557, 0.3491], ["O", "2a", 0.4603, 0.2881, 0.9194], ["O", "2a", 0.4719, 0.2206, 0.4095]], "relaxed_in": "r²SCAN+U (U = 2.4 eV on Ni and 2.5 eV on Fe)", "starting_structure": "a calculated one from the Materials Project"}, "values": {"is_altermagnet": true, "largest_spin_moment_within_a_sphere_μB": 3.49, "wave_type": "d", "mean_splitting_in_the_top_1_eV_of_filled_states_eV": 0.004, "mean_splitting_in_the_bottom_1_eV_of_empty_states_eV": 0.007, "largest_splitting_in_those_filled_states_eV": 0.019, "is_clearly_below_other_sorts_of_order": null, "best_other_order_less_best_altermagnet_meV_per_magnetic_atom": 0.8}, "ground_state": {"method": "r²SCAN+U", "program": "dft", "energy_above_hull_meV_per_atom": 15, "magnetic_order": "antiferromagnetic"}, "notes_on_the_results": {"notes": ["In the calculated order, spins are opposed in all of the Fe2–Ni pairs at 3.21 Å and in none of the Fe1–Fe2 pairs at 3.36 Å. An element's sites are numbered as they come in the structure. The real crystal's pattern can be another.", "It is an altermagnet, of d-wave type. No translation or inversion takes one spin's atoms to the other's, but a twofold screw rotation does. So the two spins' bands are split, with a sign that changes across two surfaces through Γ. Of the orders that were searched, the best that isn't an altermagnet lies 0.9 meV per Ni or Fe atom higher. An order that alternates from cell to cell is no altermagnet. For each of the 7 distinct ways to double the cell, the one that is most like this order was also run, with no atom moved from this order's own relaxed structure. The lowest of those, which alternates across the (001) planes, lies 0.8 meV per Ni or Fe atom higher. The energy that is given for the best other order counts the lowest of the doubled cells too.", "The splittings leave out spin–orbit coupling, and are between each band and the same band of the other spin at its k-point. A mean splitting is over a mesh of 251 k-points that is skewed to keep off the planes where symmetry allows no splitting. The largest splitting found in the top 1 eV of the filled states is 0.019 eV, between −0.31 and −0.29 eV from the valence top, at a point near k = (0.22, 0.27, 0.24). Bands are paired in order of energy, which understates a splitting where they cross. Here k is in the reciprocal axes of the conventional cell.", "The remaining notes are on the crystal's structure and ground state.", "The crystal lies 15 meV per atom above another structure of this formula, one from the Materials Project in space group P2_1/c."]}, "run_times": {"this_property": ["r²SCAN+U single point with band energies (26 atoms, 128 k-points, bands at 125 k-points, spin-polarised): 2.1 min on 16 vCPUs (AMD EPYC).", "r²SCAN+U single point, 8 runs (spin-polarised): from 35 s to 91 s (both of those: 52 atoms, 32 k-points) on 16 vCPUs (AMD EPYC), summing to 7.8 min.", "Together these used 2.7 vCPU-hours."]}}